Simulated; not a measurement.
{"formula": "Ta4C2SbP", "space_group": "P-6m2", "property": "plasma frequency and Fermi velocity", "method": {"name": "r²SCAN", "program": "The DFT code and BoltzTraP2 26.3.1", "known_error": "In our tests on 28 metals, its plasma frequencies missed the measured ones by 13% in the median and were mostly too high, most of all in the magnets Fe and FeSn, at 1.7 and 2.6 times the measured."}, "notes": ["BoltzTraP2 interpolated the bands from 176 irreducible k-points. The sums over the Fermi surface are at 300 K, without spin–orbit coupling. The plasma frequency is Drude's, unscreened. All electrons are taken to have one mean free path λ, which isn't calculated. Correlations that make electrons heavier are left out."], "structure": {"cell": {"a": 3.32, "c": 12.224}, "sites": [["Ta", "2g", 0, 0, 0.3603], ["Ta", "2h", "1/3", "2/3", 0.1776], ["C", "2i", "2/3", "1/3", 0.2645], ["Sb", "1a", 0, 0, 0], ["P", "1d", "1/3", "2/3", 0.5]], "relaxed_in": "r²SCAN", "starting_structure": "a calculated one from the Open Quantum Materials Database"}, "values": {"plasma_frequency_eV": 4.78, "rms_fermi_velocity_1e5_m_per_s": 5.52, "resistivity_times_mean_free_path_1e-16_ohm_m2": 12.9, "lowest_plasma_frequency_eV": 4.76, "highest_plasma_frequency_eV": 4.8, "resistivity_times_mean_free_path_along_best_axis_1e-16_ohm_m2": 12.6, "resistivity_times_mean_free_path_along_worst_axis_1e-16_ohm_m2": 13.6}, "ground_state": {"method": "r²SCAN", "program": "dft", "energy_above_hull_meV_per_atom": 105, "magnetic_order": "none"}, "notes_on_the_results": {"notes": ["The plasma frequency is 4.80 eV in the ab plane and 4.76 along c, with a root mean square of 4.78. On their own k-mesh, these sums have 0.42 states per eV and atom at the Fermi level.", "The resistivity times λ is 12.6 × 10⁻¹⁶ Ω m² in the ab plane and 13.6 along c, with a harmonic mean of 12.9."]}, "run_times": {"this_property": ["r²SCAN single point with band energies, 2 runs (8 atoms, 576 k-points): 20 s (bands at 72 k-points) and 24 s (bands at 176 k-points) on 4 vCPUs (AMD EPYC).", "r²SCAN single point with band energies (8 atoms, 576 k-points, bands at 320 k-points): 17 s on 16 vCPUs (AMD EPYC).", "BoltzTraP2, band interpolation and Boltzmann transport, 2 runs (8 atoms, 4 bands): 8 s (176 irreducible k-points) and 9 s (72 irreducible k-points) on 4 vCPUs (AMD EPYC).", "Together these used 8.6 vCPU-minutes."]}}